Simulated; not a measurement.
{"formula": "Li3Lu(BO3)2", "space_group": "P2_1/c", "property": "band gap", "method": {"name": "HSE06, without phonons or spin–orbit coupling, but for the values that name the coupling", "program": "dft"}, "notes": ["Coordinates of k are in the reciprocal axes of the conventional cell."], "values": {"band_gap_eV": 6.59, "gap_type": "indirect", "valence_top_at": "zone-boundary point k = (0.5, 0, 0)", "conduction_bottom_at": "Γ", "least_direct_gap_eV": 6.88, "least_direct_gap_at": "Γ", "band_gap_with_spin_orbit_eV": 6.53}, "structure": {"cell": {"a": 4.788, "b": 6.111, "c": 9.512, "beta": 118.99}, "sites": [["Li", "2a", 0, 0, 0], ["Li", "4e", 0.3137, 0.2488, 0.7953], ["Lu", "2c", 0, 0, 0.5], ["B", "4e", 0.3903, 0.684, 0.3772], ["O", "4e", 0.1162, 0.7255, 0.3852], ["O", "4e", 0.3181, 0.2446, 0.9954], ["O", "4e", 0.3834, 0.578, 0.247]], "relaxed_in": "r²SCAN", "starting_structure": "a guess, made by putting other elements into another crystal's structure, and relaxing or resizing it with learned potentials"}, "ground_state": {"method": "r²SCAN", "program": "dft", "energy_above_hull_meV_per_atom": 7, "band_gap_eV": 5.35, "magnetic_order": "none"}, "notes_on_the_results": {"notes": ["The gap with spin–orbit coupling is HSE06's, less the 0.06 eV that the coupling takes from the gap in r²SCAN on this structure."], "on_the_method": {"known_error": "In our tests on 19 crystals other than halides to which it gave over 6 eV, HSE06 missed the measured gap, mostly an edge of absorption, by 0.65 eV on average, and was usually too narrow."}}, "run_times": {"this_property": ["HSE06 single point with band energies (24 atoms, 24 k-points, bands at 5 k-points): 13 s on 16 vCPUs (AMD EPYC).", "r²SCAN+SOC single point with band energies (24 atoms, 40 k-points, with a search for the band edges over many further k-points): 17 s on 16 vCPUs (Intel Xeon).", "Together these used 8.0 vCPU-minutes.", "Of these, the runs added for a study of the band edges with spin–orbit coupling (methods run: r²SCAN+SOC) used 4.5 vCPU-minutes.", "A calculation may also rest on runs that weren't added for it."]}}